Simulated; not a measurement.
{"formula": "YPdPtAu", "space_group": "Pmmm", "property": "orbital make-up of the electronic states", "method": {"name": "r²SCAN, with Löwdin's projections of the states", "program": "our DFT code", "known_error": "In our tests on 61 crystals, our DFT code and VASP agreed within 0.05 eV on a centre and 1 point on a share nine times in ten, but another choice of orbitals often changes a share by 10 to 60% of itself, and typically moves a centre by 0.1 eV, or by 0.3 for an early metal's d and 0.7 for a metal's p."}, "notes": ["Our DFT code projects the states on free atoms' orbitals, made orthogonal by Löwdin's method, and our own script averages over energy, so counts and shares are approximate.", "A shell's centre is the mean energy of the middle 80% of its filled states, over all its element's atoms, and its marks are the means around their 10% and 90% points. Its count includes its share of the bonds, so a formally empty shell has one too.", "Energies are from the Fermi level, and states are counted down to −12 eV, or −17 for Y 4d. A shell may have gaps between its marks, so its centre is a mean and needn't be a level. Weight in a distant band can pull a mark far out, and the centre too.", "Densities of states are of both spins, and are converged to about 5%, except beside narrow peaks and in dips. Those at the Fermi level are averaged over about 0.1 eV, so beside a steep edge they take in its tail.", "The d shell of Y is wide enough to take in part of the neighbours' states, so its weight in the filled states and at the Fermi level can be too high.", "These states are calculated without spin–orbit coupling, which would split Au 5d and Pt 5d."], "caution": "Some of these results are doubtful; see the notes after them.", "structure": {"cell": {"a": 4.004, "b": 4.199, "c": 4.234}, "sites": [["Y", "1a", 0, 0, 0], ["Pd", "1f", 0.5, 0.5, 0], ["Pt", "1d", 0.5, 0, 0.5], ["Au", "1g", 0, 0.5, 0.5]], "relaxed_in": "r²SCAN", "starting_structure": "a calculated one from the Alexandria database"}, "values": {"filled_shells": {"Y 4d": {"electrons_per_atom": 2.1, "centre_eV": -4.07, "lower_mark_eV": -6.5, "upper_mark_eV": -1.4}, "Pd 4d": {"electrons_per_atom": 9.3, "centre_eV": -3.55, "lower_mark_eV": -5.6, "upper_mark_eV": -2.1}, "Pt 5d": {"electrons_per_atom": 9.1, "centre_eV": -3.67, "lower_mark_eV": -5.8, "upper_mark_eV": -2.1}, "Au 5d": {"electrons_per_atom": 9.6, "centre_eV": -5.49, "lower_mark_eV": -6.4, "upper_mark_eV": -3.2}}, "states_at_the_fermi_level_per_eV_per_atom": 0.17, "mean_states_per_eV_per_atom_in_ranges_from_the_fermi_level": {"−1.5 to 0 eV": 0.17, "−0.3 to 0 eV": 0.11, "0 to 0.3 eV": 0.26, "0 to 1.5 eV": 0.63}, "shares_at_the_fermi_level_percent": {"Pd 4d": 22, "Y 4d": 14, "Pt 5d": 8, "Au 5d": 4, "the rest": 53}, "states_at_the_fermi_level_per_eV_per_atom_of_its_element": {"Y 4d": 0.09, "Pd 4d": 0.14, "Pt 5d": 0.052, "Au 5d": 0.026}}, "ground_state": {"method": "r²SCAN", "program": "our DFT code", "energy_above_hull_meV_per_atom": 0, "magnetic_order": "none"}, "notes_on_the_results": {"notes": ["Within 1.5 eV of the Fermi level the density of states, per eV and atom and averaged over about 0.1 eV, is highest (0.96) at the upper end of that range. Within 1.5 eV of the Fermi level it is lowest (0.074) at −0.40 eV.", "The rest of the states lies in shells that aren't named, such as most elements' outer s, or in no orbital, as between the atoms. At the Fermi level it is so large that the named shells are a poor description. Most metals' empty p shells aren't projected on, so their neighbours' counts and shares take in part of that weight."]}, "run_times": {"this_property": ["Our DFT code, r²SCAN single point with density of states (4 atoms, 9×9×9 k-mesh, 16×16×16 k-mesh for the density of states): 35 s on 4 vCPUs (AMD EPYC)."]}}